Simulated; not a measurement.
{"formula": "Ta2CS2", "space_group": "R-3m", "property": "electric field gradients and quadrupole couplings", "method": {"name": "r²SCAN+rVV10", "program": "dft", "known_error": "In our tests on 74 crystals, 83 quadrupole couplings of various elements lay typically 10% from the measured ones, and within 25% four times in five, though small ones can be far off."}, "notes": ["The gradients are for atoms at rest. Vzz is the tensor's principal value of largest size. A coupling is the size of eQVzz/h, for the isotope's tabulated quadrupole moment Q (Stone, IAEA, INDC(NDS)-0833, 2021).", "Spin–orbit coupling is left out, which can move the gradients at and beside Ta. In our tests it moved some heavy elements' by next to nothing, and Bi's in Bi₂Se₃ by over half.", "The remaining notes are on the crystal's structure and ground state.", "A real form can lie above another if it is made at high pressure or temperature. DFT can also misrank two forms, as r²SCAN puts rutile above anatase, and hcp Co above bcc."], "caution": "Some of these results are doubtful; see the notes after them.", "structure": {"cell": {"a": 3.277, "c": 25.807}, "sites": [["Ta", "6c", 0, 0, 0.3791], ["C", "3a", 0, 0, 0], ["S", "6c", 0, 0, 0.2255]], "relaxed_in": "r²SCAN+rVV10", "starting_structure": "a calculated one from the Alexandria database"}, "values": {"sites": {"Ta": {"Vzz_1e21_V_per_m2": -7.99, "asymmetry": 0.0, "isotope": "181Ta", "quadrupole_coupling_size_MHz": 612, "highest_NQR_line_MHz": 131}, "C": {"Vzz_1e21_V_per_m2": 0.07, "asymmetry": 0.05}, "S": {"Vzz_1e21_V_per_m2": -1.67, "asymmetry": 0.0, "Vzz_axis": "along c", "isotope": "33S", "quadrupole_coupling_size_MHz": 2.81, "highest_NQR_line_MHz": 1.4}}}, "ground_state": {"method": "r²SCAN+rVV10", "program": "dft", "energy_above_hull_meV_per_atom": 16, "magnetic_order": "none"}, "notes_on_the_results": {"notes": ["By Löwdin's projections, S's p orbital along the axis of Vzz holds 1.54 electrons, and the two across it 1.45 each on average. These counts move charge from anions to cations, so they compare only between sites with like neighbours, and to about 0.03 electron. In our tests an imbalance of under 0.2 electron followed the gradient poorly.", "At Ta and C, a coarser mesh of k-points may change the gradient by up to a quarter, or by 0.04 × 10²¹ V/m² where it is small.", "The remaining notes are on the crystal's structure and ground state.", "The crystal's relaxation moved far from the starting structure.", "The crystal's relaxation began in space group C2/m with 5 atoms in the primitive cell, and ended within 0.03 Å of the higher symmetry of space group R-3m.", "The crystal lies 16 meV per atom above another structure of this formula, one from our own calculations in space group P3m1."]}, "run_times": {"this_property": ["r²SCAN+rVV10 single point with electric field gradients, 2 runs (5 atoms): 8 s (2,400 k-points) and 14 s (5,000 k-points) on 16 vCPUs (AMD EPYC).", "r²SCAN+rVV10 single point (5 atoms, 1,125 k-points): 6 s on 16 vCPUs (AMD EPYC).", "Together these used 7.5 vCPU-minutes."]}}